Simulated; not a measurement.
{"formula": "Ni15IrGe4", "space_group": "P4/mmm", "property": "Mössbauer parameters", "of": {"nucleus": "193Ir"}, "method": {"name": "r²SCAN", "program": "dft", "known_error": "These runs use the DFT code's usual PAW data, as the ground state did."}, "notes": ["The hyperfine field rests on the calculated magnetic order, leaves out its orbital and dipolar parts, which can be as large, and isn't given as a value. It has hardly been tested at this nucleus, and may be several times off.", "Spin–orbit coupling is left out, which can move the gradients at and beside Ir. In our tests it moved some heavy elements' by next to nothing, and Bi's in Bi₂Se₃ by over half.", "The gradients are those of the magnetic state, whose order, uneven filling of the orbitals or slight distortion can give a site a gradient or an asymmetry that the structure's symmetry forbids.", "The remaining notes are on the crystal's structure and ground state.", "The magnetic orders were compared without spin–orbit coupling, which is strong on Ir, and can change which is lowest.", "r²SCAN can give a metal moments that are too large, or that the real one lacks, and can choose the wrong order."], "caution": "The crystal's structure or ground state is in some doubt; see the notes after the results.", "values": {"sites": {"Ir": {"isomer_shift_mm_per_s": 0.98, "quadrupole_splitting_mm_per_s": -0.85, "Vzz_1e21_V_per_m2": -5.48, "asymmetry": 0, "Vzz_axis": "along c", "contact_hyperfine_field_T": null}}}, "structure": {"cell": {"a": 3.549, "c": 17.737}, "sites": [["Ni", "1a", 0, 0, 0], ["Ni", "2e", 0, 0.5, 0.5], ["Ni", "2g", 0, 0, 0.2025], ["Ni", "2g", 0, 0, 0.4008], ["Ni", "4i", 0, 0.5, 0.1024], ["Ni", "4i", 0, 0.5, 0.3015], ["Ir", "1c", 0.5, 0.5, 0], ["Ge", "2h", 0.5, 0.5, 0.2029], ["Ge", "2h", 0.5, 0.5, 0.4008]], "relaxed_in": "r²SCAN", "starting_structure": "a calculated one from the Alexandria database"}, "ground_state": {"method": "r²SCAN", "program": "dft", "energy_above_hull_meV_per_atom": 28, "magnetic_order": "ferromagnetic", "kind_of_order_is_decided_in_this_method": false}, "notes_on_the_results": {"notes": ["The parameters are for atoms at rest. Velocities are for the γ ray of 73 keV. The splitting has the sign of eQVzz, for the ground level's tabulated quadrupole moment Q of +751 mb (Stone, IAEA, INDC(NDS)-0833, 2021).", "At Ir the calculation gives a contact hyperfine field of −14.7 T, counted as positive along the crystal's net spin moment.", "By Löwdin's projections in the DFT code, Ir's d orbitals hold 8.07 electrons, and dxy + dx²−y² − (dxz + dyz)/2 − dz² is −0.07, with z along the axis of Vzz. These counts move charge from anions to cations, so they compare only between sites with like neighbours, and to about 0.03 electron. A positive imbalance makes Vzz more positive, but uneven p orbitals, which aren't counted, often outweigh it.", "The isomer shift is against Ir metal, from the density at the nucleus by a straight line that is fitted to the measured shifts of 7 sites. So few sites make the known error itself unsure, and five of them are complex ions, which we calculated in salts of our own choice.", "The remaining notes are on the crystal's structure and ground state.", "The magnetic order is undecided, since the lowest states are too close to rank with confidence."]}, "run_times": {"this_property": ["r²SCAN single point with electric field gradients (20 atoms, 900 k-points, spin-polarised): 3.3 min on 16 vCPUs (Intel Xeon).", "r²SCAN single point with electric field gradients on a coarser k-mesh as a check (20 atoms, 392 k-points, spin-polarised): 4.5 min on 4 vCPUs (Intel Xeon).", "r²SCAN single point (20 atoms, 968 k-points, spin-polarised): 6.5 min on 16 vCPUs (Intel Xeon).", "Together these used 2.9 vCPU-hours."]}}